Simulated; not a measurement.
{"formula": "Cs8H3Br4Cl", "space_group": "R-3m", "property": "electric field gradients and quadrupole couplings", "method": {"name": "r²SCAN+rVV10", "program": "dft", "known_error": "In our tests on 74 crystals, 83 quadrupole couplings of various elements lay typically 10% from the measured ones, and within 25% four times in five, though small ones can be far off."}, "notes": ["The gradients are for atoms at rest. Vzz is the tensor's principal value of largest size. A coupling is the size of eQVzz/h, for the isotope's tabulated quadrupole moment Q (Stone, IAEA, INDC(NDS)-0833, 2021). A site's number counts its element's sites in the structure's order.", "Our tests had no ²H.", "The remaining notes are on the crystal's structure and ground state.", "The gap in r²SCAN+rVV10 is typically 20 to 30% too narrow, by our tests."], "structure": {"cell": {"a": 9.71, "c": 23.945}, "sites": [["Cs", "6c", 0, 0, 0.2396], ["Cs", "18h", 0.1615, 0.8385, 0.0926], ["H", "9d", 0.5, 0, 0.5], ["Br", "3a", 0, 0, 0], ["Br", "9e", 0.5, 0, 0], ["Cl", "3b", 0, 0, 0.5]], "relaxed_in": "r²SCAN+rVV10", "starting_structure": "a calculated one from the Alexandria database"}, "values": {"sites": {"Cs1": {"Vzz_1e21_V_per_m2": 0.79, "asymmetry": 0.0, "isotope": "133Cs", "quadrupole_coupling_size_MHz": 0.065, "highest_NQR_line_MHz": 0.014}, "Cs2": {"Vzz_1e21_V_per_m2": -1.6, "asymmetry": 0.56, "isotope": "133Cs", "quadrupole_coupling_size_MHz": 0.132, "highest_NQR_line_MHz": 0.027}, "H": {"Vzz_1e21_V_per_m2": -0.014, "asymmetry": 0.37, "isotope": "2H", "quadrupole_coupling_size_MHz": 0.001, "highest_NQR_line_MHz": 0.0008}, "Br1": {"Vzz_1e21_V_per_m2": 1.13, "asymmetry": 0.0, "isotope": "79Br", "quadrupole_coupling_size_MHz": 8.47, "highest_NQR_line_MHz": 4.24}, "Br2": {"Vzz_1e21_V_per_m2": 1.32, "asymmetry": 0.53, "isotope": "79Br", "quadrupole_coupling_size_MHz": 9.89, "highest_NQR_line_MHz": 5.17}, "Cl": {"Vzz_1e21_V_per_m2": -0.34, "asymmetry": 0.0, "Vzz_axis": "along c", "isotope": "35Cl", "quadrupole_coupling_size_MHz": 0.673, "highest_NQR_line_MHz": 0.337}}}, "ground_state": {"method": "r²SCAN+rVV10", "program": "dft", "energy_above_hull_meV_per_atom": 45, "magnetic_order": "none"}, "notes_on_the_results": {"notes": ["By Löwdin's projections, Cl's p orbital along the axis of Vzz holds 1.83 electrons, and the two across it 1.82 each on average. These counts move charge from anions to cations, so they compare only between sites with like neighbours, and to about 0.03 electron. In our tests an imbalance of under 0.2 electron followed the gradient poorly."]}, "run_times": {"this_property": ["r²SCAN+rVV10 single point with electric field gradients (16 atoms, 4×4×4 k-mesh): 41 s on 4 vCPUs (Intel Xeon).", "r²SCAN+rVV10 single point (16 atoms, 4×4×4 k-mesh): 58 s on 4 vCPUs (Intel Xeon).", "Together these used 6.6 vCPU-minutes."]}}